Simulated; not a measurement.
{"material": "amorphous SiO₂/largely crystalline HfO₂ with an oxide layer of 75% Ca and 25% Zr", "family": "dipole layers between amorphous silica and largely crystalline hafnia", "design": {"dopant": "Ca", "codopant": "Zr", "share": 25}, "added_cations_1e14_per_cm2": {"Ca": 5.44, "Zr": 1.81}, "method": "Learned potentials made this structure. NEP89 quenched the two films, and PET-MAD relaxed them, and then, with every mass set to 25 u, melted the middle of the stack at 5000 K, held it at 3200 K for 4.5 ps, cooled it to 1400 K in 9 ps and then to 100 K, and relaxed it. r²SCAN at 500 eV (PAW, Γ point, dipole correction) then relaxed it for up to 12 steps, towards 0.12 eV/Å. Atoms tagged 0 stayed where the potentials put them, and those tagged 2 moved as one body. The undoped stacks' and crystalline oxides' values were calculated beforehand in the DFT code, with the same PAW files. A threshold shift is the vacuum step of a blank, which is the same stack with a layer of HfO₂, less this stack's.", "check_against_measurements": "This method missed its check: for six elements, differences between mean shifts were 0.32 V off, where 0.25 was allowed and predicting no change gives 0.44. That supports a large change's direction, and not its size. The other quantities are unchecked. No measured shift was compared for Ca. No measured shift was compared for Zr.", "limits": "There is no silicon channel, gate metal or fixed charge, and the layer was put at the interface by hand. The potentials have no explicit long-range electrostatics. PET-MAD's energies favour large dipoles more than r²SCAN's do, so it probably exaggerates differences between layers. The slab's free faces can set its gap. The melt's height is fixed by an assumed volume for each oxide, which the added thickness mostly repeats.", "note": "This is one small glass. Its step scatters from glass to glass by 0.6 to 1.2 V, depending on the layer, so only the mean of many is a prediction. A state's shares are as the DFT code divides it among the atoms, and another division would give other shares.", "zero_of_the_shifts": "The blank only adds HfO₂ to HfO₂, which should shift nothing, yet its vacuum step lies 0.26 ± 0.05 V from that of the stack with no layer, for an unknown cause. So the zero of these shifts is unsure by about that much, and those from the blank were mostly more negative than the measured ones.", "threshold_shift_of_all_cells_V": {"mean": -0.646, "standard_error": 0.07, "cells": 127, "mean_from_the_stack_with_no_layer": -0.382}, "r2SCAN": {"vacuum_step_hafnia_less_silica_eV": -2.059, "slab_gap_eV": 3.562, "highest_filled_state_shares": {"Si": 0.03, "O": 0.94, "Hf": 0.0, "Zr": 0.0, "Ca": 0.02}, "lowest_empty_state_shares": {"Si": 0.0, "O": 0.4, "Hf": 0.58, "Zr": 0.01, "Ca": 0.0}, "threshold_shift_V": 0.686, "largest_force_left_eV_per_angstrom": 0.097, "dopants": {"Ca": {"effective_coordination_number": 4.4, "oxygen_bond_angstrom": 2.342, "share_of_its_oxygens_on_Si": 0.64, "share_of_its_oxygens_on_Hf": 0.36}, "Zr": {"effective_coordination_number": 4.36, "oxygen_bond_angstrom": 2.039, "share_of_its_oxygens_on_Si": 0.44, "share_of_its_oxygens_on_Hf": 0.33}}, "Si_O_Si_bridges": 41, "oxygens_on_one_Si": 14, "O_O_bonds": 0}, "structure_from_the_learned_potentials": {"cell_angstrom": [10.5, 10.5, 29.0], "elements": "Si Si Si O Si O Si O O O O Si Si Si Si O O Si O Si Si O O Si O Si O O Si O O Si O Si O Si Si O Si Si Si O O O O O O O O Si O O O O Si O O O O O O O O O O O O O O O O O O Hf Hf O O O O O O O O O Hf O O O O O O O O Hf O O O Hf O Hf O O Hf O Hf Hf Hf O O O Hf O O Hf Hf O O Hf O O Hf Hf O O O Hf Hf O O Hf Hf O Hf O O O O Hf Hf O O Hf O O O Zr O O O O O Ca O O O Ca Ca Zr Ca Ca Ca O", "tags": "101111000111011101011101101001101000010001110000010101001001000001010111211112112111222122212111221211221122222222112222112121111211212112121221111111111111111111", "positions_angstrom": [[3.173, 7.049, 11.311], [4.583, 10.281, 6.311], [5.843, 5.873, 11.291], [9.862, 0.103, 12.452], [9.192, 10.302, 11.061], [8.291, 3.923, 10.249], [7.96, 3.932, 8.697], [3.571, 0.845, 5.553], [2.392, 4.998, 7.815], [2.097, 8.514, 13.886], [6.026, 6.75, 9.926], [5.126, 0.502, 14.838], [2.43, 1.911, 6.07], [3.065, 2.019, 13.025], [5.088, 2.805, 10.718], [3.016, 0.568, 9.991], [4.439, 0.126, 7.914], [1.595, 6.978, 13.696], [9.932, 1.533, 7.569], [9.656, 3.474, 16.166], [6.279, 0.29, 12.024], [4.588, 6.669, 12.021], [4.771, 2.489, 9.092], [3.284, 10.179, 11.317], [5.455, 4.346, 10.903], [3.667, 1.329, 8.716], [3.192, 6.335, 9.87], [2.744, 3.464, 5.642], [8.448, 7.494, 6.868], [6.332, 0.218, 13.684], [6.229, 1.78, 11.351], [3.612, 7.319, 6.598], [2.009, 6.394, 12.246], [7.721, 10.218, 6.13], [0.664, 5.128, 5.949], [2.115, 6.365, 8.647], [6.062, 6.389, 8.337], [7.564, 9.892, 11.508], [2.249, 4.91, 6.19], [8.604, 1.15, 8.423], [9.87, 1.815, 5.966], [3.78, 2.603, 11.677], [10.004, 9.126, 10.27], [9.054, 6.894, 10.856], [9.361, 3.34, 5.628], [0.924, 1.578, 5.501], [7.606, 2.42, 8.238], [9.434, 7.773, 8.146], [8.337, 8.736, 5.828], [9.898, 7.593, 9.688], [4.711, 6.505, 7.476], [2.514, 0.506, 12.534], [7.852, 10.403, 7.742], [4.877, 10.087, 11.632], [9.651, 4.77, 6.372], [9.295, 4.494, 7.944], [0.742, 6.665, 9.461], [6.132, 10.405, 5.784], [3.072, 6.178, 5.542], [7.926, 6.708, 14.876], [4.128, 8.732, 6.012], [7.008, 7.414, 7.562], [8.808, 6.131, 6.038], [6.715, 4.896, 8.326], [2.352, 7.602, 7.608], [9.156, 9.17, 15.031], [8.712, 0.802, 5.386], [2.842, 8.641, 11.146], [2.51, 1.845, 7.697], [8.991, 0.97, 9.971], [7.025, 5.829, 12.394], [2.453, 6.333, 14.968], [8.593, 1.68, 23.54], [3.027, 6.944, 19.448], [8.295, 10.373, 19.48], [3.992, 7.595, 17.601], [1.897, 1.724, 19.739], [8.563, 3.43, 21.586], [10.374, 1.972, 16.142], [1.572, 3.458, 17.895], [0.908, 8.666, 23.614], [4.465, 8.596, 19.966], [6.806, 3.362, 17.873], [0.036, 4.878, 16.166], [4.717, 5.168, 22.07], [8.596, 8.672, 23.55], [8.56, 10.419, 21.594], [6.618, 6.922, 17.951], [5.837, 3.421, 21.774], [3.347, 1.672, 23.552], [8.566, 6.93, 21.585], [4.447, 1.685, 19.937], [0.593, 6.924, 21.785], [3.022, 3.41, 19.46], [5.047, 5.058, 16.09], [9.679, 5.22, 19.867], [3.348, 8.663, 23.54], [7.307, 6.921, 23.166], [4.249, 3.21, 17.871], [9.973, 5.176, 22.072], [9.451, 3.457, 17.889], [5.902, 1.239, 16.048], [7.301, 3.426, 23.166], [3.314, 6.901, 21.592], [8.184, 6.896, 19.441], [3.04, 10.499, 19.517], [9.973, 8.671, 22.083], [3.307, 10.425, 21.596], [3.308, 3.412, 21.586], [3.346, 5.159, 23.546], [9.973, 1.673, 22.078], [0.906, 1.674, 23.609], [0.903, 5.174, 23.604], [7.304, 10.423, 23.174], [5.669, 8.715, 18.339], [9.493, 7.074, 17.791], [0.585, 3.423, 21.788], [2.058, 10.419, 23.184], [6.157, 8.669, 23.598], [0.586, 10.421, 21.8], [8.161, 3.393, 19.487], [5.647, 5.015, 17.958], [6.152, 5.172, 23.596], [9.618, 10.428, 17.924], [8.593, 5.18, 23.537], [0.451, 5.187, 18.289], [5.645, 1.615, 18.134], [7.151, 8.648, 19.785], [7.134, 1.604, 19.623], [2.056, 6.915, 23.177], [0.509, 8.766, 18.287], [1.941, 8.708, 19.728], [4.716, 1.673, 22.076], [9.692, 8.673, 19.908], [6.154, 1.678, 23.599], [9.686, 1.691, 19.879], [7.163, 5.139, 19.642], [4.724, 8.667, 22.074], [0.438, 1.642, 18.228], [5.832, 10.422, 21.79], [6.968, 10.27, 17.851], [2.057, 3.419, 23.175], [5.839, 6.918, 21.776], [4.42, 5.284, 19.632], [2.054, 2.96, 13.785], [2.934, 8.17, 15.854], [1.538, 6.874, 18.0], [1.638, 0.011, 17.976], [1.042, 8.652, 16.244], [4.308, 9.65, 15.268], [4.207, 1.66, 14.157], [0.641, 10.274, 14.141], [10.486, 6.814, 13.825], [8.372, 3.465, 15.238], [1.922, 5.16, 19.756], [6.729, 4.905, 14.623], [2.881, 4.08, 15.658], [9.537, 7.322, 15.633], [8.189, 7.861, 12.821], [8.216, 0.529, 15.923], [9.219, 4.934, 11.753], [4.41, 10.412, 18.06]]}, "structure_after_r2SCAN": {"cell_angstrom": [10.5, 10.5, 29.0], "elements": "Si Si Si O Si O Si O O O O Si Si Si Si O O Si O Si Si O O Si O Si O O Si O O Si O Si O Si Si O Si Si Si O O O O O O O O Si O O O O Si O O O O O O O O O O O O O O O O O O Hf Hf O O O O O O O O O Hf O O O O O O O O Hf O O O Hf O Hf O O Hf O Hf Hf Hf O O O Hf O O Hf Hf O O Hf O O Hf Hf O O O Hf Hf O O Hf Hf O Hf O O O O Hf Hf O O Hf O O O Zr O O O O O Ca O O O Ca Ca Zr Ca Ca Ca O", "tags": "101111000111011101011101101001101000010001110000010101001001000001010111211112112111222122212111221211221122222222112222112121111211212112121221111111111111111111", "positions_angstrom": [[3.192, 6.998, 11.248], [4.583, 10.281, 6.311], [5.84, 5.868, 11.254], [9.807, 0.203, 12.432], [9.212, 10.323, 11.029], [8.274, 3.938, 10.25], [7.96, 3.932, 8.697], [3.571, 0.845, 5.553], [2.392, 4.998, 7.815], [2.072, 8.402, 13.664], [6.005, 6.768, 9.912], [5.122, 0.452, 14.65], [2.43, 1.911, 6.07], [3.034, 1.954, 12.908], [5.07, 2.807, 10.694], [2.994, 0.546, 9.956], [4.439, 0.126, 7.914], [1.55, 6.868, 13.519], [9.932, 1.533, 7.569], [9.632, 3.468, 15.859], [6.283, 0.246, 11.896], [4.589, 6.654, 12.007], [4.771, 2.489, 9.092], [3.293, 10.108, 11.231], [5.442, 4.338, 10.915], [3.667, 1.329, 8.716], [3.239, 6.292, 9.814], [2.744, 3.464, 5.642], [8.448, 7.494, 6.868], [6.36, 0.127, 13.552], [6.196, 1.767, 11.327], [3.612, 7.319, 6.598], [2.018, 6.261, 12.104], [7.721, 10.218, 6.13], [0.664, 5.128, 5.949], [2.115, 6.365, 8.647], [6.062, 6.389, 8.337], [7.576, 9.876, 11.38], [2.249, 4.91, 6.19], [8.604, 1.15, 8.423], [9.87, 1.815, 5.966], [3.72, 2.604, 11.588], [10.066, 9.154, 10.275], [9.026, 6.946, 10.809], [9.361, 3.34, 5.628], [0.924, 1.578, 5.501], [7.606, 2.42, 8.238], [9.434, 7.773, 8.146], [8.337, 8.736, 5.828], [9.918, 7.627, 9.676], [4.711, 6.505, 7.476], [2.527, 0.421, 12.457], [7.852, 10.403, 7.742], [4.895, 10.02, 11.507], [9.651, 4.77, 6.372], [9.295, 4.494, 7.944], [0.758, 6.681, 9.477], [6.132, 10.405, 5.784], [3.072, 6.178, 5.542], [7.852, 6.625, 14.77], [4.128, 8.732, 6.012], [7.008, 7.414, 7.562], [8.808, 6.131, 6.038], [6.715, 4.896, 8.326], [2.352, 7.602, 7.608], [9.111, 9.064, 14.767], [8.712, 0.802, 5.386], [2.845, 8.578, 11.045], [2.51, 1.845, 7.697], [9.016, 0.994, 9.956], [7.045, 5.847, 12.311], [2.383, 6.252, 14.816], [8.537, 1.723, 23.224], [2.978, 6.98, 19.147], [8.258, 10.402, 19.163], [3.977, 7.572, 17.341], [1.849, 1.771, 19.434], [8.507, 3.474, 21.269], [10.377, 1.984, 15.85], [1.543, 3.501, 17.576], [0.852, 8.709, 23.297], [4.415, 8.636, 19.659], [6.774, 3.41, 17.575], [-0.058, 4.913, 15.882], [4.662, 5.212, 21.754], [8.541, 8.716, 23.233], [8.504, 10.463, 21.277], [6.598, 6.952, 17.67], [5.781, 3.465, 21.457], [3.291, 1.716, 23.236], [8.51, 6.974, 21.268], [4.396, 1.73, 19.628], [0.537, 6.968, 21.468], [2.976, 3.448, 19.15], [5.024, 5.097, 15.822], [9.629, 5.236, 19.557], [3.293, 8.707, 23.224], [7.251, 6.965, 22.85], [4.212, 3.242, 17.562], [9.917, 5.22, 21.755], [9.412, 3.463, 17.574], [5.911, 1.24, 15.814], [7.246, 3.469, 22.85], [3.258, 6.945, 21.276], [8.129, 6.928, 19.147], [3.002, 10.54, 19.204], [9.917, 8.715, 21.767], [3.252, 10.468, 21.279], [3.252, 3.456, 21.27], [3.291, 5.203, 23.23], [9.918, 1.717, 21.762], [0.85, 1.718, 23.292], [0.848, 5.217, 23.288], [7.249, 10.467, 22.858], [5.641, 8.742, 18.044], [9.466, 7.085, 17.532], [0.529, 3.467, 21.471], [2.002, 10.463, 22.867], [6.102, 8.713, 23.281], [0.53, 10.464, 21.484], [8.123, 3.427, 19.176], [5.614, 5.06, 17.68], [6.096, 5.216, 23.279], [9.59, 10.465, 17.608], [8.538, 5.224, 23.221], [0.405, 5.224, 17.987], [5.621, 1.651, 17.846], [7.098, 8.683, 19.5], [7.094, 1.632, 19.318], [2.001, 6.959, 22.861], [0.473, 8.813, 17.987], [1.896, 8.747, 19.418], [4.66, 1.717, 21.76], [9.643, 8.719, 19.6], [6.098, 1.722, 23.283], [9.64, 1.732, 19.57], [7.117, 5.169, 19.358], [4.669, 8.711, 21.757], [0.4, 1.676, 17.925], [5.776, 10.466, 21.473], [6.952, 10.272, 17.551], [2.001, 3.463, 22.858], [5.783, 6.961, 21.459], [4.37, 5.308, 19.348], [2.021, 2.851, 13.703], [2.904, 8.115, 15.611], [1.497, 6.908, 17.695], [1.607, 0.057, 17.676], [1.033, 8.692, 15.975], [4.308, 9.6, 15.065], [4.237, 1.624, 13.973], [0.677, 10.252, 14.01], [10.444, 6.691, 13.599], [8.373, 3.409, 14.906], [1.866, 5.192, 19.446], [6.687, 4.81, 14.371], [2.92, 4.022, 15.479], [9.502, 7.224, 15.398], [8.089, 7.885, 12.72], [8.204, 0.494, 15.558], [9.305, 4.98, 11.692], [4.386, 10.445, 17.772]]}, "run_times": ["melt and quench of 2 cells with the learned potential PET-MAD, 64 runs (162 atoms): 1,955 to 5,903 s each on 4 vCPUs (AMD EPYC, Intel Xeon).", "r²SCAN relaxation, 127 runs (162 atoms): 81 to 926 s each on 16 vCPUs (AMD EPYC, Intel Xeon).", "HSE06 single point, 4 runs (162 atoms): 489 to 983 s each on 16 vCPUs (AMD EPYC, Intel Xeon)."]}